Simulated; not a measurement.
{"formula": "Cs5Pt2At", "space_group": "I4/mcm", "property": "electric field gradients and quadrupole couplings", "method": {"name": "r²SCAN", "program": "dft", "known_error": "In our tests on 74 crystals, 83 quadrupole couplings of various elements lay typically 10% from the measured ones, and within 25% four times in five, though small ones can be far off."}, "notes": ["The gradients are for atoms at rest. Vzz is the tensor's principal value of largest size. A coupling is the size of eQVzz/h, for the isotope's tabulated quadrupole moment Q (Stone, IAEA, INDC(NDS)-0833, 2021). A site's number counts its element's sites in the structure's order.", "Spin–orbit coupling is left out, which can move the gradients at and beside Pt and At. In our tests it moved some heavy elements' by next to nothing, and Bi's in Bi₂Se₃ by over half.", "We haven't compared a gradient at At with measurement, so the known error doesn't cover it.", "The remaining notes are on the crystal's structure and ground state.", "Nearly all the compounds of At from which the hull is built are copies of like elements' compounds, so a missing competing phase is likelier than usual.", "Spin–orbit coupling, left out unless a result names it, is strong in At. In our r²SCAN tests it raised four astatides' formation energies by 0.2 eV per At atom, lowered KAtF₄'s by as much, and narrowed the astatides' gaps by up to 0.9 eV.", "The ground state's two gaps alone don't show whether spin–orbit coupling has inverted the bands.", "In an intermetallic compound, boride, carbide or silicide of a transition metal, the gap in r²SCAN can be too wide as well as too narrow.", "With spin–orbit coupling a gap in r²SCAN is usually too narrow, unless the bands are inverted, so it needn't be nearer the real one than the gap without."], "values": {"sites": {"Cs1": {"Vzz_1e21_V_per_m2": 7.14, "asymmetry": 0.0, "Vzz_axis": "along c", "isotope": "133Cs", "quadrupole_coupling_size_MHz": 0.592, "highest_NQR_line_MHz": 0.127}, "Cs2": {"Vzz_1e21_V_per_m2": 5.48, "asymmetry": 0.48, "Vzz_axis": "at 22° to its shortest bond (to Pt)", "isotope": "133Cs", "quadrupole_coupling_size_MHz": 0.455, "highest_NQR_line_MHz": 0.095}, "Pt": {"Vzz_1e21_V_per_m2": null}, "At": {"Vzz_1e21_V_per_m2": -3.72, "asymmetry": 0.0}}}, "structure": {"cell": {"a": 9.498, "c": 16.531}, "sites": [["Cs", "4c", 0, 0, 0], ["Cs", "16l", 0.1488, 0.6488, 0.1213], ["Pt", "8h", 0.3459, 0.8459, 0], ["At", "4a", 0, 0, 0.25]], "relaxed_in": "r²SCAN", "starting_structure": "a guess, made by putting other elements into another crystal's structure, with its cell estimated from like compounds, by learned potentials and a fit to DFT's volumes"}, "ground_state": {"method": "r²SCAN", "program": "dft", "energy_above_hull_meV_per_atom": 30, "magnetic_order": "none"}, "notes_on_the_results": {"notes": ["In 10²¹ V/m², Vzz comes out as +2.02 (asymmetry 0.67) at Pt. That isn't given as a value, since it's what is left of large parts that cancel, on which our codes have disagreed."]}, "run_times": {"this_property": ["r²SCAN single point with electric field gradients (16 atoms, 75 k-points): 37 s on 4 vCPUs (Intel Xeon)."]}}